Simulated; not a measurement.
{"series": "on α-cristobalite SiO₂(101) with 4.9 single silanols per nm²: first YCp₃ binds at O–H and loses Cp as CpH; then H₂O replaces the grafted group's Cp with OH, releasing CpH (twice); and in this step TiL₄ binds at the grafted group's O–H and loses L as HL", "what_changes": "the ligand L", "about": "These values are gathered from the members' own records, and the series may have further members that aren't given here. A pair of members is compared in the methods that have both. The methods disagree on it if two put it in opposite orders, each by more than any stated margin, and it's otherwise too close to tell if one is within that margin. Signs are counted likewise. A percentage is null where the mean size is within the margin. Agreement between methods doesn't show that they're right.", "quantities": [{"quantity": "the barrier from the lowest earlier minimum on the surface to the saddle, in eV", "methods_and_checks": ["Plane-wave PAW DFT on slabs in VASP 6.6.1, with no zero-point terms. A learned potential proposed the structures, r²SCAN+rVV10 converged them, and any other method is a single point on those. This sort of step missed our check against measurements. Against 4 measured apparent activation energies, of silanes with silica's OH and of water with Al–CH₃, with zero-point terms added, r²SCAN+rVV10 was off by 0.27 eV on average (31% of their mean size), and too low in 2. On the same structures the error was 0.26 eV (30%) in HSE06-D3(BJ), 0.28 eV (33%) in rev-vdW-DF2, 0.48 eV (56%) in RPBE. Of 5 differences over 0.3 eV between those cases, r²SCAN+rVV10 had the right sign in 3, and was off by 0.45 eV (55%) on average. One reference was measured in supercritical CO₂, and one is our slope through two measured rates. No barrier of a metal precursor, or on a nitride, was checked. As a rough test of energies, one molecule's ligand exchanges in r²SCAN+rVV10 released this share of a whole cycle's measured heat, which includes the film's condensation: 72% for Al₂O₃. These checks, and any counts of repeated searches, are from calculations in our DFT code, another code. On our DFT code's structures for 81 cases, VASP's barriers and energies differed from that code's by a mean 0.016 eV in r²SCAN+rVV10 (1.4% of their mean size), by 0.009 eV or less in HSE06-D3(BJ) and RPBE (under 1%), and by 0.031 eV in rev-vdW-DF2 (3%). In the 38 quickest of 64 cases that were repeated whole, r²SCAN+rVV10's values differed by a median 0.013 eV (1%). But three of those searches ended with another path or site, and had values up to fourfold, or 1.5 eV, apart. RPBE has no dispersion term, so can put a state that dispersion binds, as it does a large adsorbed molecule, far too high. The methods' agreement is therefore also counted without it."], "members": [{"member": "Cl", "note": "Its own record lists a doubt. A ligand on its prepared surface had gained or lost an atom.", "r²SCAN+rVV10": 0.85, "HSE06-D3(BJ)": 0.87, "rev-vdW-DF2": 0.74, "RPBE": 0.54}, {"member": "OMe (monomer)", "note": "Its own record lists a doubt. A ligand on its prepared surface had gained or lost an atom. In such a lowest product the bridging O usually keeps an H, and the graft can gain a further bond to the surface, which the value includes.", "r²SCAN+rVV10": 0.91, "HSE06-D3(BJ)": 0.9, "rev-vdW-DF2": 0.81, "RPBE": 0.68}], "agreement": {"margin": 0.03, "all methods but RPBE": {"on_each_member's_sign": {"agree": 2, "disagree": 0}, "on_each_pair's_order": {"agree": 0, "disagree": 0, "too_close_to_tell": 1}}, "all methods": {"on_each_member's_sign": {"agree": 2, "disagree": 0}, "on_each_pair's_order": {"agree": 0, "disagree": 0, "too_close_to_tell": 1}}, "HSE06-D3(BJ) against r²SCAN+rVV10": {"on_each_member's_sign": {"agree": 2, "disagree": 0}, "on_each_pair's_order": {"agree": 0, "disagree": 0, "too_close_to_tell": 1}, "mean_difference": 0.005, "mean_absolute_difference_as_percent_of_the_mean_size": 1.7, "mean_absolute_difference_in_changes_between_members_as_percent_of_their_mean_size": 50.0}, "rev-vdW-DF2 against r²SCAN+rVV10": {"on_each_member's_sign": {"agree": 2, "disagree": 0}, "on_each_pair's_order": {"agree": 1, "disagree": 0}, "mean_difference": -0.105, "mean_absolute_difference_as_percent_of_the_mean_size": 11.9, "mean_absolute_difference_in_changes_between_members_as_percent_of_their_mean_size": 16.7}, "RPBE against r²SCAN+rVV10": {"on_each_member's_sign": {"agree": 2, "disagree": 0}, "on_each_pair's_order": {"agree": 1, "disagree": 0}, "mean_difference": -0.27, "mean_absolute_difference_as_percent_of_the_mean_size": 30.7, "mean_absolute_difference_in_changes_between_members_as_percent_of_their_mean_size": 133.3}}}, {"quantity": "the largest rise on the whole way from the reactants to the products, any desorption included, in eV", "methods_and_checks": ["Plane-wave PAW DFT on slabs in VASP 6.6.1, with no zero-point terms. A learned potential proposed the structures, r²SCAN+rVV10 converged them, and any other method is a single point on those. This sort of step missed our check against measurements. Against 4 measured apparent activation energies, of silanes with silica's OH and of water with Al–CH₃, with zero-point terms added, r²SCAN+rVV10 was off by 0.27 eV on average (31% of their mean size), and too low in 2. On the same structures the error was 0.26 eV (30%) in HSE06-D3(BJ), 0.28 eV (33%) in rev-vdW-DF2, 0.48 eV (56%) in RPBE. Of 5 differences over 0.3 eV between those cases, r²SCAN+rVV10 had the right sign in 3, and was off by 0.45 eV (55%) on average. One reference was measured in supercritical CO₂, and one is our slope through two measured rates. No barrier of a metal precursor, or on a nitride, was checked. As a rough test of energies, one molecule's ligand exchanges in r²SCAN+rVV10 released this share of a whole cycle's measured heat, which includes the film's condensation: 72% for Al₂O₃. These checks, and any counts of repeated searches, are from calculations in our DFT code, another code. On our DFT code's structures for 81 cases, VASP's barriers and energies differed from that code's by a mean 0.016 eV in r²SCAN+rVV10 (1.4% of their mean size), by 0.009 eV or less in HSE06-D3(BJ) and RPBE (under 1%), and by 0.031 eV in rev-vdW-DF2 (3%). In the 38 quickest of 64 cases that were repeated whole, r²SCAN+rVV10's values differed by a median 0.013 eV (1%). But three of those searches ended with another path or site, and had values up to fourfold, or 1.5 eV, apart. RPBE has no dispersion term, so can put a state that dispersion binds, as it does a large adsorbed molecule, far too high. The methods' agreement is therefore also counted without it."], "members": [{"member": "Cl", "note": "Its own record lists a doubt. A ligand on its prepared surface had gained or lost an atom.", "r²SCAN+rVV10": 1.03, "HSE06-D3(BJ)": 0.96, "rev-vdW-DF2": 0.9, "RPBE": 0.54}, {"member": "OMe (monomer)", "note": "Its own record lists a doubt. A ligand on its prepared surface had gained or lost an atom. In such a lowest product the bridging O usually keeps an H, and the graft can gain a further bond to the surface, which the value includes.", "r²SCAN+rVV10": 1.32, "HSE06-D3(BJ)": 1.14, "rev-vdW-DF2": 1.15, "RPBE": 0.68}], "agreement": {"margin": 0.03, "all methods but RPBE": {"on_each_member's_sign": {"agree": 2, "disagree": 0}, "on_each_pair's_order": {"agree": 1, "disagree": 0}}, "all methods": {"on_each_member's_sign": {"agree": 2, "disagree": 0}, "on_each_pair's_order": {"agree": 1, "disagree": 0}}, "HSE06-D3(BJ) against r²SCAN+rVV10": {"on_each_member's_sign": {"agree": 2, "disagree": 0}, "on_each_pair's_order": {"agree": 1, "disagree": 0}, "mean_difference": -0.125, "mean_absolute_difference_as_percent_of_the_mean_size": 10.6, "mean_absolute_difference_in_changes_between_members_as_percent_of_their_mean_size": 37.9}, "rev-vdW-DF2 against r²SCAN+rVV10": {"on_each_member's_sign": {"agree": 2, "disagree": 0}, "on_each_pair's_order": {"agree": 1, "disagree": 0}, "mean_difference": -0.15, "mean_absolute_difference_as_percent_of_the_mean_size": 12.8, "mean_absolute_difference_in_changes_between_members_as_percent_of_their_mean_size": 13.8}, "RPBE against r²SCAN+rVV10": {"on_each_member's_sign": {"agree": 2, "disagree": 0}, "on_each_pair's_order": {"agree": 1, "disagree": 0}, "mean_difference": -0.565, "mean_absolute_difference_as_percent_of_the_mean_size": 48.1, "mean_absolute_difference_in_changes_between_members_as_percent_of_their_mean_size": 51.7}}}, {"quantity": "the saddle's energy from the gas, in eV", "methods_and_checks": ["Plane-wave PAW DFT on slabs in VASP 6.6.1, with no zero-point terms. A learned potential proposed the structures, r²SCAN+rVV10 converged them, and any other method is a single point on those. This sort of step missed our check against measurements. Against 4 measured apparent activation energies, of silanes with silica's OH and of water with Al–CH₃, with zero-point terms added, r²SCAN+rVV10 was off by 0.27 eV on average (31% of their mean size), and too low in 2. On the same structures the error was 0.26 eV (30%) in HSE06-D3(BJ), 0.28 eV (33%) in rev-vdW-DF2, 0.48 eV (56%) in RPBE. Of 5 differences over 0.3 eV between those cases, r²SCAN+rVV10 had the right sign in 3, and was off by 0.45 eV (55%) on average. One reference was measured in supercritical CO₂, and one is our slope through two measured rates. No barrier of a metal precursor, or on a nitride, was checked. As a rough test of energies, one molecule's ligand exchanges in r²SCAN+rVV10 released this share of a whole cycle's measured heat, which includes the film's condensation: 72% for Al₂O₃. These checks, and any counts of repeated searches, are from calculations in our DFT code, another code. On our DFT code's structures for 81 cases, VASP's barriers and energies differed from that code's by a mean 0.016 eV in r²SCAN+rVV10 (1.4% of their mean size), by 0.009 eV or less in HSE06-D3(BJ) and RPBE (under 1%), and by 0.031 eV in rev-vdW-DF2 (3%). In the 38 quickest of 64 cases that were repeated whole, r²SCAN+rVV10's values differed by a median 0.013 eV (1%). But three of those searches ended with another path or site, and had values up to fourfold, or 1.5 eV, apart. RPBE has no dispersion term, so can put a state that dispersion binds, as it does a large adsorbed molecule, far too high. The methods' agreement is therefore also counted without it."], "members": [{"member": "Cl", "note": "Its own record lists a doubt. A ligand on its prepared surface had gained or lost an atom.", "r²SCAN+rVV10": -1.19, "HSE06-D3(BJ)": -1.21, "rev-vdW-DF2": -1.04, "RPBE": -0.26}, {"member": "OMe (monomer)", "note": "Its own record lists a doubt. A ligand on its prepared surface had gained or lost an atom. In such a lowest product the bridging O usually keeps an H, and the graft can gain a further bond to the surface, which the value includes.", "r²SCAN+rVV10": -1.49, "HSE06-D3(BJ)": -1.32, "rev-vdW-DF2": -1.3, "RPBE": 0.21}], "agreement": {"margin": 0.03, "all methods but RPBE": {"on_each_member's_sign": {"agree": 2, "disagree": 0}, "on_each_pair's_order": {"agree": 1, "disagree": 0}}, "all methods": {"on_each_member's_sign": {"agree": 1, "disagree": 1}, "on_each_pair's_order": {"agree": 0, "disagree": 1}}, "HSE06-D3(BJ) against r²SCAN+rVV10": {"on_each_member's_sign": {"agree": 2, "disagree": 0}, "on_each_pair's_order": {"agree": 1, "disagree": 0}, "mean_difference": 0.075, "mean_absolute_difference_as_percent_of_the_mean_size": 7.1, "mean_absolute_difference_in_changes_between_members_as_percent_of_their_mean_size": 63.3}, "rev-vdW-DF2 against r²SCAN+rVV10": {"on_each_member's_sign": {"agree": 2, "disagree": 0}, "on_each_pair's_order": {"agree": 1, "disagree": 0}, "mean_difference": 0.17, "mean_absolute_difference_as_percent_of_the_mean_size": 12.7, "mean_absolute_difference_in_changes_between_members_as_percent_of_their_mean_size": 13.3}, "RPBE against r²SCAN+rVV10": {"on_each_member's_sign": {"agree": 1, "disagree": 1}, "on_each_pair's_order": {"agree": 0, "disagree": 1}, "mean_difference": 1.31, "mean_absolute_difference_as_percent_of_the_mean_size": 98.1, "mean_absolute_difference_in_changes_between_members_as_percent_of_their_mean_size": 256.7}}}, {"quantity": "the adsorption energy, in eV", "methods_and_checks": ["Plane-wave PAW DFT on slabs in VASP 6.6.1, with no zero-point terms. A learned potential proposed the structures, r²SCAN+rVV10 converged them, and any other method is a single point on those. This sort of step missed our check against measurements. Against 4 measured apparent activation energies, of silanes with silica's OH and of water with Al–CH₃, with zero-point terms added, r²SCAN+rVV10 was off by 0.27 eV on average (31% of their mean size), and too low in 2. On the same structures the error was 0.26 eV (30%) in HSE06-D3(BJ), 0.28 eV (33%) in rev-vdW-DF2, 0.48 eV (56%) in RPBE. Of 5 differences over 0.3 eV between those cases, r²SCAN+rVV10 had the right sign in 3, and was off by 0.45 eV (55%) on average. One reference was measured in supercritical CO₂, and one is our slope through two measured rates. No barrier of a metal precursor, or on a nitride, was checked. As a rough test of energies, one molecule's ligand exchanges in r²SCAN+rVV10 released this share of a whole cycle's measured heat, which includes the film's condensation: 72% for Al₂O₃. These checks, and any counts of repeated searches, are from calculations in our DFT code, another code. On our DFT code's structures for 81 cases, VASP's barriers and energies differed from that code's by a mean 0.016 eV in r²SCAN+rVV10 (1.4% of their mean size), by 0.009 eV or less in HSE06-D3(BJ) and RPBE (under 1%), and by 0.031 eV in rev-vdW-DF2 (3%). In the 38 quickest of 64 cases that were repeated whole, r²SCAN+rVV10's values differed by a median 0.013 eV (1%). But three of those searches ended with another path or site, and had values up to fourfold, or 1.5 eV, apart. RPBE has no dispersion term, so can put a state that dispersion binds, as it does a large adsorbed molecule, far too high. The methods' agreement is therefore also counted without it."], "members": [{"member": "Cl", "note": "Its own record lists a doubt. A ligand on its prepared surface had gained or lost an atom.", "r²SCAN+rVV10": -2.04, "HSE06-D3(BJ)": -2.07, "rev-vdW-DF2": -1.78, "RPBE": -0.8}, {"member": "OMe (monomer)", "note": "Its own record lists a doubt. A ligand on its prepared surface had gained or lost an atom. In such a lowest product the bridging O usually keeps an H, and the graft can gain a further bond to the surface, which the value includes.", "r²SCAN+rVV10": -2.4, "HSE06-D3(BJ)": -2.22, "rev-vdW-DF2": -2.11, "RPBE": -0.47}], "agreement": {"margin": 0.03, "all methods but RPBE": {"on_each_member's_sign": {"agree": 2, "disagree": 0}, "on_each_pair's_order": {"agree": 1, "disagree": 0}}, "all methods": {"on_each_member's_sign": {"agree": 2, "disagree": 0}, "on_each_pair's_order": {"agree": 0, "disagree": 1}}, "HSE06-D3(BJ) against r²SCAN+rVV10": {"on_each_member's_sign": {"agree": 2, "disagree": 0}, "on_each_pair's_order": {"agree": 1, "disagree": 0}, "mean_difference": 0.075, "mean_absolute_difference_as_percent_of_the_mean_size": 4.7, "mean_absolute_difference_in_changes_between_members_as_percent_of_their_mean_size": 58.3}, "rev-vdW-DF2 against r²SCAN+rVV10": {"on_each_member's_sign": {"agree": 2, "disagree": 0}, "on_each_pair's_order": {"agree": 1, "disagree": 0}, "mean_difference": 0.275, "mean_absolute_difference_as_percent_of_the_mean_size": 12.4, "mean_absolute_difference_in_changes_between_members_as_percent_of_their_mean_size": 8.3}, "RPBE against r²SCAN+rVV10": {"on_each_member's_sign": {"agree": 2, "disagree": 0}, "on_each_pair's_order": {"agree": 0, "disagree": 1}, "mean_difference": 1.58, "mean_absolute_difference_as_percent_of_the_mean_size": 71.4, "mean_absolute_difference_in_changes_between_members_as_percent_of_their_mean_size": 191.7}}}, {"quantity": "the reaction energy, in eV", "methods_and_checks": ["Plane-wave PAW DFT on slabs in VASP 6.6.1, with no zero-point terms. A learned potential proposed the structures, r²SCAN+rVV10 converged them, and any other method is a single point on those. This sort of step missed our check against measurements. Against 4 measured apparent activation energies, of silanes with silica's OH and of water with Al–CH₃, with zero-point terms added, r²SCAN+rVV10 was off by 0.27 eV on average (31% of their mean size), and too low in 2. On the same structures the error was 0.26 eV (30%) in HSE06-D3(BJ), 0.28 eV (33%) in rev-vdW-DF2, 0.48 eV (56%) in RPBE. Of 5 differences over 0.3 eV between those cases, r²SCAN+rVV10 had the right sign in 3, and was off by 0.45 eV (55%) on average. One reference was measured in supercritical CO₂, and one is our slope through two measured rates. No barrier of a metal precursor, or on a nitride, was checked. As a rough test of energies, one molecule's ligand exchanges in r²SCAN+rVV10 released this share of a whole cycle's measured heat, which includes the film's condensation: 72% for Al₂O₃. These checks, and any counts of repeated searches, are from calculations in our DFT code, another code. On our DFT code's structures for 81 cases, VASP's barriers and energies differed from that code's by a mean 0.016 eV in r²SCAN+rVV10 (1.4% of their mean size), by 0.009 eV or less in HSE06-D3(BJ) and RPBE (under 1%), and by 0.031 eV in rev-vdW-DF2 (3%). In the 38 quickest of 64 cases that were repeated whole, r²SCAN+rVV10's values differed by a median 0.013 eV (1%). But three of those searches ended with another path or site, and had values up to fourfold, or 1.5 eV, apart. RPBE has no dispersion term, so can put a state that dispersion binds, as it does a large adsorbed molecule, far too high. The methods' agreement is therefore also counted without it."], "members": [{"member": "Cl", "note": "Its own record lists a doubt. A ligand on its prepared surface had gained or lost an atom.", "r²SCAN+rVV10": -1.17, "HSE06-D3(BJ)": -1.23, "rev-vdW-DF2": -1.07, "RPBE": -0.7}, {"member": "OMe (monomer)", "note": "Its own record lists a doubt. A ligand on its prepared surface had gained or lost an atom. In RPBE another of its products lies lower. In such a lowest product the bridging O usually keeps an H, and the graft can gain a further bond to the surface, which the value includes.", "r²SCAN+rVV10": -1.38, "HSE06-D3(BJ)": -1.34, "rev-vdW-DF2": -1.16, "RPBE": -0.07}], "agreement": {"margin": 0.03, "all methods but RPBE": {"on_each_member's_sign": {"agree": 2, "disagree": 0}, "on_each_pair's_order": {"agree": 1, "disagree": 0}}, "all methods": {"on_each_member's_sign": {"agree": 2, "disagree": 0}, "on_each_pair's_order": {"agree": 0, "disagree": 1}}, "HSE06-D3(BJ) against r²SCAN+rVV10": {"on_each_member's_sign": {"agree": 2, "disagree": 0}, "on_each_pair's_order": {"agree": 1, "disagree": 0}, "mean_difference": -0.01, "mean_absolute_difference_as_percent_of_the_mean_size": 3.9, "mean_absolute_difference_in_changes_between_members_as_percent_of_their_mean_size": 47.6}, "rev-vdW-DF2 against r²SCAN+rVV10": {"on_each_member's_sign": {"agree": 2, "disagree": 0}, "on_each_pair's_order": {"agree": 1, "disagree": 0}, "mean_difference": 0.16, "mean_absolute_difference_as_percent_of_the_mean_size": 12.5, "mean_absolute_difference_in_changes_between_members_as_percent_of_their_mean_size": 57.1}, "RPBE against r²SCAN+rVV10": {"on_each_member's_sign": {"agree": 2, "disagree": 0}, "on_each_pair's_order": {"agree": 0, "disagree": 1}, "mean_difference": 0.89, "mean_absolute_difference_as_percent_of_the_mean_size": 69.8, "mean_absolute_difference_in_changes_between_members_as_percent_of_their_mean_size": 400.0}}}]}